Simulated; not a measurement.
{"title": "F₂ breaking its F–F bond, on bare Ge(100), with buckled dimers (p(2×2))", "sort": "an etchant's dissociation", "process": "chemical etching, by neutral molecules or atoms in a vacuum, with no ions, light or solvent", "equation": "the surface + F₂(g) → 2 F (each on 1 Ge)", "notation": "A star marks an atom that is bound to the rest of the solid, a dot a dangling bond, and (g) one molecule or atom in the gas.", "surface": "bare Ge(100), with buckled dimers (p(2×2)).", "molecules": ["F₂, fluorine"], "series": [{"series": "A molecule breaks one of its bonds on a bare surface (the surface: bare Ge(100), with buckled dimers (p(2×2)))", "what_changes": "the etchant", "here": "F₂"}, {"series": "A molecule breaks one of its bonds on a bare surface (the etchant: F₂)", "what_changes": "the surface and its site", "here": "bare Ge(100), with buckled dimers (p(2×2))"}], "method": {"slab": "The slab was cut from the bulk crystal, with 7 atomic layers and an H-capped back. The lowest 2 layers and their H are held. For this record DFT relaxed all but the 32 held atoms of the slab's 72 (Ge₅₆H₁₆), in a periodic cell of 11.31 by 11.31 Å at 90° (1.28 nm²) that is 25 Å high. The cell's sides and the held atoms' places were set beforehand, with our DFT code, another plane-wave PAW code.", "dft": "Plane-wave PAW DFT in VASP 6.6.1, with a cutoff of 500 eV, a 2×2 mesh of k-points shifted from Γ by 0.5 and 0.5 of a step, Gaussian smearing of 0.01 eV and a dipole correction. Each gas is one molecule in a box, at the same cutoff. The PAW datasets are VASP's F_GW_new, Ge_GW, Ge_d and H_GW, whose projectors are applied in real space on slabs. Of an element's two, the one with the d shell as valence is for its atoms in the bonds that the search named, those that leave, those bound to N, O or F before the step, and a gas's. Structures were converged on r²SCAN+rVV10's own forces, to 0.03 eV/Å unless a doubt says otherwise, by our optimiser, in which a learned potential only chooses the next point. Each energy is then a single point from a fresh start, with its total moment held at a whole number. Where a closed shell on a slab had orbitals that polarise easily, or a narrow gap, a start with opposed moments was tried too, and a triplet if that won, if the gap was narrow or, in r²SCAN+rVV10, if one atom had filled and empty levels close together. A molecule with a small gap was tried at other total moments. Other methods began from r²SCAN+rVV10's moments, and on a slab kept an open shell's total. The lowest state is given, and that search can miss a lower one. The values in HSE06-D3(BJ), rev-vdW-DF2 and RPBE are such single points on r²SCAN+rVV10's structures, and not those methods' own minima or saddles. RPBE has no dispersion term, so can put a state that dispersion binds, as it does a large adsorbed molecule, far too high. Short launches in RPBE start each run, seed its spins, and print the charges of r²SCAN+rVV10's orbitals, which they then hold still. Their energies and forces, of which VASP can warn, aren't used. HSE06's exact exchange is on VASP's coarser grid (PRECFOCK = Fast), which by an estimate puts about 1% of such cases off by 0.02 to 0.05 eV, or over 10% of a small value.", "search": "Paths were searched with the potential PET-MAD (PET-MAD-S 1.6, learned from r²SCAN without spin), with D3(BJ) added. From 8 choices of reacting atoms it relaxed 80 poses with the bonds half made, tried to climb from 16 of them to saddles, and drove the bonds from 10 other starts, and found 10 paths, repeats included. The choices were of these sorts: with only F drawn to Ge; with F drawn to Ge and F to Ge. One of the lowest paths was then tried in DFT. A lower path, or another reaction altogether, may exist. Any barrier between the gas and the path's start wasn't searched for in DFT. Beside those counts, a second search from 40 new starts, with another learned potential, offered DFT no further path. The lowest product was sought from poses of the whole gas, and then by 187 relaxations in another learned potential, with the fragments set down at random sites or as in like cases' products. DFT relaxed 4 of the forms that those searches gave. The times that are listed leave out those searches' runs on the potentials.", "zero_point_terms": "They are harmonic, from the vibrations of 6 atoms at and around the reacting bonds, with all the others held. DFT's are from central differences of 0.03 Å, which soften the turning of an X–H, so that a free H₂'s or HF's reads up to about 200i cm⁻¹. "}, "known_errors": ["This sort of step hasn't been checked against measurements. Where 17 saddles from the same search were set against experiments, mostly for small molecules on silicon and metals, r²SCAN+rVV10's energy from the gas was off by 0.38 eV on average (70% of their mean size), and too low in 16. These checks, and any counts of repeated searches, are from calculations in our DFT code, another code. The quickest 26 of 28 steps that were searched afresh in both codes had the same sort of outcome, though in one a search found only a part of the path. Their r²SCAN+rVV10 barriers and other energies differed by a mean 0.018 eV (under 2%), and by at most 0.05 eV but for two reaction energies (0.13 and 0.28 eV), whose searches probably found different products. The other 2 weren't compared.", "In a random 44 steps with a whole barrier, a harder search from another seed moved that by a mean 0.04 eV (3%), and lowered no highest saddle by over 0.05 eV, but in two it found only a barrier 0.3 or 0.5 eV (5 or 48%) higher. Of eight with a partial or stray path, it lowered one by 1.05 eV (75% of those barriers' mean). Of 11 with no barrier, it gave a saddle in one. ", "Energies are electronic ones, extrapolated to no smearing, with no zero-point, thermal or entropy terms and no spin–orbit coupling. They hold for this slab and coverage, and the slab's size wasn't varied for this case."], "doubts": ["The p(2×2) buckling stands in for the real face's closely related c(4×2)."], "reacting_bonds": {"mechanism_searched": "One F–F bond parts. The halves were drawn towards open atoms of the surface, but are free to end anywhere, or to part further.", "site_and_mechanism": "with only F drawn to Ge", "bonds_to_break": ["F73–F74"], "pairs_that_the_search_drew_together": ["Ge50–F73"]}, "outcome": "No barrier was found along this path. DFT followed it downhill to the reacted state. It starts 0.09 eV below the reactants apart, with the gas's nearest atom 3.7 Å from one of the surface's.", "values": [{"quantity": "barrier from the path's start to its end", "definition": "No saddle was found, in r²SCAN+rVV10. The other methods didn't test that.", "eV": {"r²SCAN+rVV10": 0.0}}, {"quantity": "reaction energy", "definition": "The energy of the path's end less that of the reactants apart. It's negative where the step releases energy. The product is the minimum in which this path ends, and may not be the lowest.", "eV": {"r²SCAN+rVV10": -7.59, "HSE06-D3(BJ)": -7.34, "rev-vdW-DF2": -7.01, "RPBE": -6.69}, "agreement": "The slab's 3 methods with dispersion agree on the sign, and span 0.58 eV, or 8% of r²SCAN+rVV10's value. RPBE, without dispersion, has the same sign as r²SCAN+rVV10.", "zero_point_term_to_add_eV": {"r²SCAN+rVV10": 0.04}}], "notes": ["A separate search over sites and conformers found no product of this equation alone that lies more than 0.05 eV below this path's."], "states": {"about": "All of these are r²SCAN+rVV10's, unless a key names another method. An atom's number is its place in the cell, and a bonded neighbour is any atom within about 1.3 times the sum of the covalent radii, which at a saddle can be a mere contact. Energies count from the surface before the step, with any arriving gas far away. A slab's gap and edges are those of the whole thin slab at its k-points, surface states and underside included, so they aren't the material's own. Those points omit Γ, so they can overstate even the slab's gap, and serve only to compare states. Where a molecule has no bound empty level, its LUMO is a state of its box. The dipole is the whole cell's, and is positive where its positive end is on top. Bader's charges are left out where their basins were doubtful, and on a slab with covalent bonds between like atoms, where their signs can mislead. Hirshfeld's are on another scale, and are usually several times smaller. ", "in_order": [{"state": "the surface before the step", "is": "a minimum", "bonded_neighbours_Å": {"Ge50": "Ge47 2.53, Ge42 2.53, Ge53 2.53"}, "hirshfeld_charges_e": {"Ge50": -0.04}, "gap_eV": {"r²SCAN+rVV10": 0.41, "HSE06-D3(BJ)": 0.75}, "band_edges_from_the_vacuum_eV": {"r²SCAN+rVV10": {"highest_filled": -4.99, "lowest_empty": -4.58}, "HSE06-D3(BJ)": {"highest_filled": -5.08, "lowest_empty": -4.33}}, "dipole_e_Å": -0.16}, {"state": "the arriving gas", "is": "a molecule of F₂", "lengths_Å": {"F73–F74": 1.4}, "bonded_neighbours_Å": {"F73": "F74 1.40", "F74": "F73 1.40"}, "hirshfeld_charges_e": {"F73": 0.0, "F74": 0.0}, "homo_lumo_gap_eV": {"r²SCAN+rVV10": 4.66, "HSE06-D3(BJ)": 7.13}}, {"state": "the path's start", "is": "no minimum, but the point from which DFT's free relaxation began, as the potential's search placed it", "energy_eV": -0.09, "lengths_Å": {"F73–F74": 1.47, "Ge50–F73": 3.82}}, {"state": "the path's end", "is": "a minimum", "energy_eV": -7.59, "lengths_Å": {"F73–F74": 3.7, "Ge50–F73": 4.17}, "bonded_neighbours_Å": {"Ge50": "Ge53 2.53, Ge47 2.53, Ge42 2.53", "F73": "Ge55 1.77", "F74": "Ge54 1.77"}, "hirshfeld_charges_e": {"Ge50": -0.01, "F73": -0.25, "F74": -0.26}, "gap_eV": {"r²SCAN+rVV10": 0.58, "HSE06-D3(BJ)": 0.93}, "dipole_e_Å": -0.57, "other_bonds_since_the_reactants": "Ge54–F74 and Ge55–F73 formed"}]}, "structures": {"about": "Positions in Å of the reacting groups and the atoms that hold them, with the vacuum along +z. The minima and saddles are r²SCAN+rVV10's. The slab is periodic in its plane, so two bonded atoms may be printed a cell apart.", "the path's start": "Ge42 7.23 7.11 14.08; Ge47 9.86 9.74 14.08; Ge50 8.92 8.05 15.71; Ge53 10.61 6.36 14.87; Ge54 13.69 8.92 15.71; Ge55 12.00 10.62 14.88; F73 9.48 8.63 19.45; F74 10.80 8.74 18.82", "the path's end": "Ge42 7.22 7.11 14.08; Ge47 9.86 9.75 14.07; Ge50 8.88 8.10 15.72; Ge53 10.52 6.36 14.89; Ge54 13.54 9.09 15.21; Ge55 11.75 10.88 15.17; F73 11.37 11.25 16.85; F74 13.98 8.63 16.86"}, "run_times": ["search for the step's paths with the learned potential PET-MAD and D3(BJ) (74 atoms): 821 s on 16 vCPUs (AMD EPYC).", "starts for a second search with the learned potential PET-MAD and D3(BJ) (74 atoms): 252 s on 8 vCPUs (AMD EPYC).", "searches for saddles and their ends with a learned potential, and not DFT (74 atoms): 36 s on one shared H100.", "r²SCAN+rVV10 relaxation in VASP, with the learned potential PET-MAD choosing the steps, 5 runs (72 to 74 atoms): 417 to 889 s each on 32 vCPUs (AMD EPYC, Intel Xeon).", "r²SCAN+rVV10 single point in VASP, after a rough start in RPBE, 7 runs (72 to 74 atoms): 1,039 to 8,424 s each on 32 vCPUs (AMD EPYC, Intel Xeon).", "r²SCAN+rVV10 relaxation of a molecule in VASP, with the learned potential PET-MAD choosing the steps (2 atoms): 123 s on 8 vCPUs (AMD EPYC).", "r²SCAN+rVV10 single point of a molecule in VASP, after a rough start in RPBE (2 atoms): 95 s on 8 vCPUs (AMD EPYC).", "r²SCAN+rVV10 search for saddles and their ends in VASP, with the learned potential PET-MAD choosing the steps (74 atoms): 6,024 s on 32 vCPUs (Intel Xeon).", "rev-vdW-DF2 single point of a molecule in VASP, after a rough start in RPBE (2 atoms): 82 s on 8 vCPUs (AMD EPYC).", "RPBE single point of a molecule in VASP, after a rough start in RPBE (2 atoms): 48 s on 8 vCPUs (AMD EPYC).", "HSE06-D3(BJ) single point of a molecule in VASP, after a rough start in RPBE (2 atoms): 30 s on 8 vCPUs (AMD EPYC).", "rev-vdW-DF2 single point in VASP, after a rough start in RPBE, 2 runs (72 to 74 atoms): 1,092 to 1,203 s each on 16 vCPUs (AMD EPYC).", "RPBE single point in VASP, after a rough start in RPBE, 2 runs (72 to 74 atoms): 458 to 663 s each on 16 vCPUs (AMD EPYC).", "HSE06-D3(BJ) single point in VASP, after a rough start in RPBE, 2 runs (72 to 74 atoms): 647 to 2,608 s each on 32 vCPUs (AMD EPYC, Intel Xeon).", "r²SCAN+rVV10 force constants by finite differences in VASP, 2 runs (72 to 74 atoms): 3,273 to 3,730 s each on 32 vCPUs (AMD EPYC, Intel Xeon).", "r²SCAN+rVV10 force constants by finite differences in VASP (2 atoms): 323 s on 8 vCPUs (AMD EPYC)."]}